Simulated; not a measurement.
{"material": "anatase TiO₂ with 2 N for O and 1 O vacancy in 8 formula units, in the lowest arrangement found, stress-free", "wanted": "its permittivity, soft modes and gap, as a capacitor's dielectric", "series": ["anatase TiO₂ with n times 2 N for O and 1 O vacancy, in the lowest arrangement found, stress-free: the share changes"], "method": "Plane-wave PAW DFT in VASP 6.6.1 (a patched build, r10), at 0 K and without spin, in a neutral periodic cell, Ti₈O₁₃N₂. It has a cutoff of 600 eV, mostly the GW potentials, a correction for Pulay stress, and 8 k-points, moved a quarter of a step off Γ. The learned potential PET-MAD relaxed all 45 distinct arrangements of the added and missing atoms. It then searched for distortions from 219 shaken starts, and PBEsol relaxed its lowest minimum. The arrangements had two searches, of which the second and longer favoured symmetric ones, and replaced the first only if PBEsol put it 3 meV per formula unit lower. Each functional relaxed the atoms and the lattice itself, and went on downhill wherever a vibration at Γ was unstable, alone or with a strain, whose stiffness was taken from the learned potential. So only distortions with this cell's period were tried. Force constants are by central differences: along all 66 directions in PBEsol, and along the soft and polar ones (15 in r²SCAN+rVV10 and 16 in the LDA) in the others, with PBEsol's between the rest. Optical permittivities and Born charges are by perturbation theory, which VASP doesn't have for meta-GGAs. So each permittivity that is labelled r²SCAN+rVV10 has that functional's structure and forces, but PBEsol's optical part and Born charges on that structure. For fields of 1 MV/cm, the atoms are relaxed at fixed strain under the field's forces on their zero-field Born charges, with the symmetry that the field leaves. Gaps are on a finer mesh through Γ. A hybrid's is for the r²SCAN+rVV10 structure, as PBEsol's gap there plus the hybrid's change from it on a coarse mesh. The dielectric-dependent hybrid is PBE0 with its share of exact exchange set to 1 over PBEsol's mean optical permittivity there.", "definitions": "Permittivities are relative and at fixed strain, for one domain with classical ions at 0 K, and have no part from moving walls, hopping defects or carriers. a, b and c are the conventional axes of the ideal anatase structure, as this cell deforms them. Where it shears them, values along a, b and c are along the three perpendicular directions that lie nearest to them. A mean is a third of the trace. A numerical range is for every force constant being 0.1 eV/Å² stiffer or softer, and a permittivity is given as over a value where a direction that carries a dipole is too flat to resolve. The permittivity between two fields is the change in electric displacement over the change in field, each applied to the relaxed cell. An axis's soft mode is the lowest transverse vibration that gives at least a tenth of the ions' permittivity along it, or else the one that gives most. Where several give about a tenth, a slight change in the forces can change which that is. A negative frequency is an imaginary one. A polar distortion is one that allows a polarisation which the ions on their ideal sites wouldn't, and may be only a dopant's off-centring. Shifts are from the nearest ideal sites, less the anions' mean shift. Their polarisation has no part from the electrons, and includes that of the atoms that move around a dopant or vacancy, which isn't ferroelectricity. Space groups hold within 0.012 Å, and coordinations are Hoppe's effective ones. A cell's framework is the bonds of the cations on Ti's sites, up to 1.3 times each one's mean length. The cell counts as its phase while it keeps most of the ideal framework's bonds, gains few others, and keeps roughly its shape, so it may be tilted, distorted, or rebuilt around a dopant.", "known_errors": ["Against measurements, where the first method is judged by marks that were set beforehand. In these checks alone, a cell with any polar distortion counts as having a 1/ε of 0, since none of the measured crystals is ferroelectric.", "1/ε of rutile, anatase, SnO₂ and GeO₂ at room temperature, in r²SCAN+rVV10, PBEsol and the LDA: 7 values are off by a mean 27%, 31% and 21%, or with signs −23%, −31% and −19% (mark 20%). That misses.", "1/ε of rutile, titanates and BaZrO₃ under 50 K, in r²SCAN+rVV10, PBEsol and the LDA: 6 values are off by a mean 32%, 49% and 31%, or with signs −27%, −49% and −2.7% (mark 20%). That misses.", "1/ε between undoped oxides or their axes, in r²SCAN+rVV10, PBEsol and the LDA: 20 changes are off by 23%, 24% and 26% of their mean size (mark 50%); the sign is right in 20, 20 and 20 of 20 (mark 80%). That passes. Scored again afterwards, with each polar cell's own permittivity: 20 changes are off by 24%, 26% and 26% of their mean size; the sign is right in 20, 19 and 20 of 20.", "1/ε with doping or alloying, in rutile, perovskites and MgO, where Al in rutile has only a sign, in r²SCAN+rVV10, PBEsol and the LDA: 7 changes are off by 132%, 122% and 136% of their mean size (mark 50%); the sign is right in 8, 5 and 7 of 10 (mark 80%). That misses. Scored again afterwards, with each polar cell's own permittivity: 7 changes are off by 62%, 72% and 63% of their mean size; the sign is right in 8, 6 and 7 of 10.", "SrTiO₃'s permittivity between ±1 MV/cm at room temperature, from a fit that is probably extrapolated, and which of two directions in rutile a field lowers more, in r²SCAN+rVV10, PBEsol and the LDA: 1 value is off by 39%, 54% and 17%, or with signs 39%, 54% and 17% (mark 30%); the sign is right in 1, 1 and 1 of 1 (mark 100%). That misses.", "Undoped oxides' soft modes at room temperature, in r²SCAN+rVV10, PBEsol and the LDA: 11 values are off by a mean 17%, 27% and 15%, or with signs −14%, −27% and −9% (mark 15%). That misses.", "Undoped oxides' lattice constants at room temperature, in r²SCAN+rVV10, PBEsol and the LDA: 12 values are off by a mean 0.2%, 0.3% and 1.2%, or with signs −0.2%, −0.3% and −1.2% (mark 0.5%). That passes.", "Undoped oxides' optical permittivity, which for the first method is PBEsol's on its structure, in r²SCAN+rVV10, PBEsol and the LDA: 7 values are off by a mean 15%, 16% and 15%, or with signs 15%, 16% and 15% (mark 10%). That misses.", "Undoped oxides' gaps, mostly optical ones, in HSE06, the dielectric-dependent hybrid, r²SCAN+rVV10, PBEsol and the LDA: 18 values are off by a mean 8%, 6%, 29%, 42% and 40%, or with signs −2.6%, 3.0%, −29%, −42% and −40% (mark 10%); 11 changes are off by 38%, 20%, 38%, 48% and 43% of their mean size (mark 50%); the sign is right in 10, 11, 10, 9 and 10 of 11 (mark 80%). That passes.", "A ferroelectric cell's permittivity is that of one frozen domain. So a dopant or strain that makes it more polar can lower it here, and yet raise it at room temperature, by bringing the Curie point nearer. No such permittivity has a check against measurements.", "A finer k-mesh moved a soft mode's force constant by up to 0.1 eV/Å² in rutile, anatase and SrTiO₃, which is about 3% of a permittivity of 100, and 30% of one of 1,000. Equivalent axes can differ by as much. Four cases were repeated whole on finer meshes, which moved their gaps by under 1%.", "In the first 63 repeats in Quantum ESPRESSO, with other potentials, PBEsol's 1/ε differed by a median 3%. Soft crystals differed more: KTaO₃'s permittivity was about 330 here and 2,500 there, and BaO's 109 and 75.", "A doped cell is one arrangement, and not an average over them. So the arrangement, and the cell's shape, can decide the sign of a change, and of a trend with the share.", "The learned potential slightly favours polar forms. Of the first 135 cells that were searched again from another seed, two ended lower, by 1 and 4 meV per formula unit. "], "static_permittivity_along_a_b_c": {"r²SCAN+rVV10": [61.2, 33.0, 22.6], "PBEsol": [82.4, 35.1, 23.5], "LDA": [54.6, 31.2, 22.2]}, "mean_static_permittivity": {"r²SCAN+rVV10": 38.9, "PBEsol": 47.0, "LDA": 36.0}, "optical_permittivity_along_a_b_c": {"PBEsol on the r²SCAN+rVV10 structure": [6.4, 6.34, 6.35], "PBEsol": [6.39, 6.33, 6.35], "LDA": [6.47, 6.37, 6.39]}, "along a (the most polarisable axis in PBEsol)": {"static_permittivity's_numerical_range": {"r²SCAN+rVV10": [57.9, 66.7], "PBEsol": [75.9, 94.2], "LDA": [52.0, 59.0]}, "permittivity_between_fields_of_±1_MV_per_cm": {"r²SCAN+rVV10": 59.5, "PBEsol": 77.0, "LDA": 53.5}, "polarisation_gained_in_each_field_uC_per_cm2": {"r²SCAN+rVV10": [5.18, 5.18], "PBEsol": [6.73, 6.73], "LDA": [4.65, 4.65]}, "energy_stored_in_each_field_J_per_cm3": {"r²SCAN+rVV10": [2.55, 2.55], "PBEsol": [3.21, 3.21], "LDA": [2.29, 2.29]}}, "soft_mode_along_a_b_c_per_cm": {"r²SCAN+rVV10": [53, 288, 341], "PBEsol": [49, 277, 334], "LDA": [53, 283, 348]}, "its_share_of_the_ions'_permittivity": {"r²SCAN+rVV10": [0.21, 0.46, 0.37], "PBEsol": [0.28, 0.47, 0.43], "LDA": [0.19, 0.42, 0.23]}, "the_cell's_lowest_and_highest_optical_vibration_per_cm": {"PBEsol": [49, 940]}, "gap_eV": {"r²SCAN+rVV10": 1.98, "PBEsol": 1.62, "LDA": 1.59, "HSE06": 2.94, "dielectric-dependent hybrid": 2.91}, "dielectric-dependent_hybrid's_share_of_exact_exchange": 0.157, "space_group": {"r²SCAN+rVV10": "C2/m", "PBEsol": "C2/m", "LDA": "C2/m"}, "a_b_c_A": {"r²SCAN+rVV10": [3.88, 3.718, 9.866], "PBEsol": [3.885, 3.717, 9.843], "LDA": [3.846, 3.691, 9.768]}, "angles_deg": {"r²SCAN+rVV10": [90.0, 87.9, 90.0], "PBEsol": [90.0, 87.9, 90.0], "LDA": [90.0, 87.8, 90.0]}, "volume_per_formula_unit_A3": {"r²SCAN+rVV10": 35.55, "PBEsol": 35.52, "LDA": 34.64}, "mean_polar_shift_of_Ti_along_a_b_c_A": {"r²SCAN+rVV10": [0.0, 0.0, 0.0], "PBEsol": [0.0, 0.0, 0.0], "LDA": [0.0, 0.0, 0.0]}, "what_explains_them_in_r²SCAN+rVV10": {"by_element": {"Ti": {"mean_bond_A": 1.926, "shortest_bond_A": 1.789, "coordination": 5.3, "largest_shift_A": 0.38, "mean_PBEsol_born_charge_along_a_b_c_e": [5.4, 6.03, 5.62]}, "O": {"largest_shift_A": 1.21, "mean_PBEsol_born_charge_along_a_b_c_e": [-2.47, -3.58, -2.94]}, "N": {"largest_shift_A": 0.25, "mean_PBEsol_born_charge_along_a_b_c_e": [-5.53, -0.83, -3.37]}}, "framework's_bonds": {"ideal": 45, "lost": 1, "new": 0}, "cations_on_the_sites_beside_each_anion_vacancy": ["Ti Ti Ti"], "valence_edge": {"over_the_mean_potential_at_the_oxygen_cores_eV": 123.01, "elements'_shares": {"N": 0.52, "O": 0.39, "Ti": 0.09}}, "conduction_edge": {"over_the_mean_potential_at_the_oxygen_cores_eV": 124.99, "elements'_shares": {"Ti": 0.97}}}, "changes": {"from": "anatase TiO₂, stress-free", "1000 over the mean static permittivity": {"r²SCAN+rVV10": 4.7, "PBEsol": 2.0, "LDA": 5.4, "methods_agree_on_the_sign": "yes"}, "the permittivity between fields of ±1 MV/cm along the most polarisable axis": {"r²SCAN+rVV10": 2.2, "PBEsol": 14.4, "LDA": 0.4, "methods_agree_on_the_sign": "too close to tell"}, "the gap, in eV": {"r²SCAN+rVV10": -0.57, "PBEsol": -0.52, "LDA": -0.52, "HSE06": -0.75, "dielectric-dependent hybrid": -0.59, "methods_agree_on_the_sign": "yes"}}, "r²SCAN+rVV10_structure": {"cell_A": [[3.879, 3.718, 0.072], [3.879, -3.718, 0.072], [-0.18, 0.0, -9.864]], "fractional_positions": {"Ti": "0.9997 0.5051 0.5047; 0.5051 0.9997 0.5047; 0.2819 0.2819 0.2625; 0.9789 0.9789 0.9803; 0.2612 0.7558 0.7381; 0.7558 0.2612 0.7381; 0.7178 0.7178 0.2519; 0.5430 0.5430 0.9909", "O": "0.0136 0.5273 0.3020; 0.0220 0.4994 0.7013; 0.0100 0.0100 0.7840; 0.5273 0.0136 0.3020; 0.1304 0.1304 0.1214; 0.2509 0.2509 0.4588; 0.4994 0.0220 0.7013; 0.2389 0.7614 0.5415; 0.2473 0.7336 0.9408; 0.5390 0.5390 0.7780; 0.7614 0.2389 0.5415; 0.7219 0.7219 0.4648; 0.7336 0.2473 0.9408", "N": "0.7665 0.7665 0.0585; 0.4944 0.4944 0.1843"}}, "run_times": ["a search with the learned potential PET-MAD (23 atoms): 175 s on 16 vCPUs (AMD EPYC).", "a search with the learned potential PET-MAD (23 atoms): 207 s on 32 vCPUs (AMD EPYC).", "PBEsol relaxation in VASP, 2 runs (23 atoms): 135 to 261 s each on 16 vCPUs (AMD EPYC).", "PBEsol forces on displaced atoms in VASP, 2 runs (23 atoms): 952 to 1,116 s each on 16 vCPUs (AMD EPYC).", "r²SCAN+rVV10 relaxation in VASP (23 atoms): 844 s on 16 vCPUs (AMD EPYC).", "PBEsol permittivity and Born charges by perturbation theory in VASP, 2 runs (23 atoms): 698 to 771 s each on 16 vCPUs (AMD EPYC).", "r²SCAN+rVV10 forces on displaced atoms in VASP, 2 runs (23 atoms): 1,081 to 1,209 s each on 16 vCPUs (AMD EPYC, Intel Xeon).", "r²SCAN+rVV10 relaxation under constant forces in VASP (23 atoms): 1,006 s on 16 vCPUs (AMD EPYC).", "r²SCAN+rVV10 levels on a fine mesh in VASP (23 atoms): 369 s on 16 vCPUs (Intel Xeon).", "PBEsol relaxation under constant forces in VASP (23 atoms): 194 s on 16 vCPUs (AMD EPYC).", "PBEsol levels on a fine mesh in VASP, 2 runs (23 atoms): 208 to 271 s each on 16 vCPUs (AMD EPYC, Intel Xeon).", "LDA relaxation in VASP (23 atoms): 315 s on 16 vCPUs (AMD EPYC).", "LDA forces on displaced atoms in VASP, 2 runs (23 atoms): 88 to 643 s each on 16 vCPUs (AMD EPYC).", "LDA permittivity and Born charges by perturbation theory in VASP (23 atoms): 448 s on 16 vCPUs (AMD EPYC).", "LDA relaxation under constant forces in VASP (23 atoms): 126 s on 16 vCPUs (Intel Xeon).", "LDA levels on a fine mesh in VASP (23 atoms): 326 s on 16 vCPUs (AMD EPYC).", "HSE06 single point in VASP (23 atoms): 454 s on 32 vCPUs (Intel Xeon).", "dielectric-dependent hybrid single point in VASP (23 atoms): 512 s on 32 vCPUs (AMD EPYC)."]}